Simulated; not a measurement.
{"formula": "Tl2Sc2TeS6", "space_group": "C2/m", "property": "refractive index and optical absorption", "method": {"name": "r²SCAN+rVV10 by independent particles, moved to HSE06's gap, without excitons, local fields, phonons or spin–orbit coupling", "program": "dft", "known_error": "In our tests on 54 crystals with direct gaps over 1.2 eV, it missed the refractive index measured below the gap by 3% on average, while Abbe numbers were about a quarter too high, and absorption near the edge was often only half the measured."}, "notes": ["If p, d or f levels of Tl and Te form a band edge, spin–orbit coupling mixes them, which can shrink the spread between polarisations.", "The onsets share the error of HSE06's gap. In our tests on 56 compounds of Tl, Pb or Bi, HSE06 without spin–orbit coupling missed the measured gap by 0.5 eV on average, and was usually too wide.", "Coordinates of k are in the reciprocal axes of the conventional cell.", "The remaining notes are on the crystal's structure and ground state.", "The gap in r²SCAN+rVV10 is typically 20 to 30% too narrow, by our tests.", "With spin–orbit coupling a gap in r²SCAN+rVV10 is usually too narrow, so it needn't be nearer the real one than the gap without."], "caution": "Some of these results are doubtful; see the notes after them.", "values": {"refractive_index_at_long_wavelengths": 3.03, "electronic_permittivity": 9.15, "refractive_index_at_589_nm": 3.71, "refractive_index_at_589_nm_by_polarisation": {"at 21° from c": 3.32, "at 38° from a": 3.82, "along b": 3.97}, "birefringence_at_long_wavelengths": 0.206, "birefringence_at_589_nm": 0.652, "abbe_number": null, "onset_of_direct_absorption_at_1_per_μm_eV": 2.24, "onset_above_band_gap_eV": 0.36, "onset_of_direct_absorption_at_10_per_μm_eV": 2.33, "direct_absorption_at_589_nm_per_μm": 0, "efficiency_of_an_ideal_solar_cell_0.5_μm_thick_by_direct_absorption_percent": 14.2}, "structure": {"cell": {"a": 6.553, "b": 11.343, "c": 7.774, "beta": 106.49}, "sites": [["Tl", "4g", 0, 0.1669, 0], ["Sc", "4h", 0, 0.3323, 0.5], ["Te", "2c", 0, 0, 0.5], ["S", "4i", 0.2757, 0, 0.3079], ["S", "8j", 0.2352, 0.1687, 0.6926]], "relaxed_in": "r²SCAN+rVV10", "starting_structure": "a calculated one from the Alexandria database"}, "ground_state": {"method": "r²SCAN+rVV10", "program": "dft", "energy_above_hull_meV_per_atom": 19, "magnetic_order": "none"}, "notes_on_the_results": {"notes": ["Every transition is moved up by 0.37 eV, which makes the least direct gap 2.24 eV, as in HSE06. The band gap in HSE06 is 1.89 eV, and without phonons nothing is absorbed between the two.", "The transition across r²SCAN+rVV10's least direct gap, at a point near k = (0.23, 0.13, −0.51), is allowed: its Kane energy 2|p|²/m is 1.34 eV, as a mean over polarisations.", "Some polarisation reaches 1 per μm at 2.24 eV, and at 2.33 eV all of them do, a spread of 0.09 eV. The first polarisation lies at 50° from a and the last at 29° from c, 85° apart.", "Up to 9 eV, the mean ε₂, smoothed by 0.1 eV, has peaks of 11 at 3.1 eV and 15 at 4.2 eV.", "The mean index rises by 0.5531 from 656 to 486 nm, for an Abbe number of 4.9, which doesn't count, since the crystal absorbs at or near those wavelengths.", "Sunlight (AM1.5G) offers 17.3 mA/cm² above the band gap of 1.89 eV, of which a film 500 nm thick on a mirror, with no reflection at its front, absorbs 9.8 by direct transitions. With only the radiative loss of a perfect absorber with that gap, a film's efficiency would be 14.2%. With so indirect a gap a real film also absorbs with a phonon's help, as silicon does, and could be far more efficient.", "Spin–orbit coupling, which is left out, narrows the least direct gap by 0.16 eV, and may move the onsets by as much. The absorption at 589 nm could then be much stronger."]}, "run_times": {"this_property": ["HSE06 single point with band energies (11 atoms, 63 k-points, bands at 6 k-points): 16 s on 16 vCPUs (AMD EPYC).", "r²SCAN+rVV10 single point with independent-particle optics (11 atoms, 63 k-points, 111 bands, k·p interpolation between the k-points): 61 s on 4 vCPUs (Intel Xeon).", "r²SCAN+rVV10 single point with independent-particle optics (11 atoms, 63 k-points, 1 k-point for the optics, 30 empty bands): 32 s on 4 vCPUs (Intel Xeon).", "Together these used 10 vCPU-minutes."]}}